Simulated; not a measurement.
{"series": "added X (13.0 per nm², or 1 for each (1×1) cell of the unreconstructed face), on bare Nb(110)", "what_changes": "the halogen X", "about": "These values are gathered from the members' own records, and the series may have further members that aren't given here. A pair of members is compared in the methods that have both. The methods disagree on it if two put it in opposite orders, each by more than any stated margin, and it's otherwise too close to tell if one is within that margin. Signs are counted likewise. A percentage is null where the mean size is within the margin. Agreement between methods doesn't show that they're right.", "quantities": [{"quantity": "the mean energy of 1/2 X₂(g) → X(surface), in eV", "methods_and_checks": ["r²SCAN+rVV10, on the lowest structures that a search on learned potentials and DFT's relaxations found. A mean or a change counts from the starting surface. RPBE and rev-vdW-DF2 are single points on the r²SCAN+rVV10 structures and lattice, and of those only rev-vdW-DF2 has dispersion. The cell keeps the untreated lattice, so a modified layer can be strained. Energies have no zero-point, thermal or spin–orbit terms, and none is a barrier. Against measurements, r²SCAN+rVV10 overbound atoms on metals by a mean 12% of their bonds (28% for halogens), where RPBE erred by 5%, and its shifts of levels were off by 38%. Both missed our marks."], "members": [{"member": "F", "note": "The added atoms lie on the surface, and break none of its back bonds.", "r²SCAN+rVV10": -5.14, "RPBE": -4.35, "rev-vdW-DF2": -4.75}, {"member": "Br", "note": "Back bonds broken in the cell: 6. Added atoms that lie beneath a neighbour: 1. Atoms other than H, N, O, S and halogens that lie over 1.2 Å from the starting places that they best match: 1 Nb (up to 5.1 Å; 1 lifted by over 1.5 Å, and at most 4.8).", "r²SCAN+rVV10": -2.45, "RPBE": -1.69, "rev-vdW-DF2": -2.16}, {"member": "I", "note": "Back bonds broken in the cell: 14. Added atoms that lie beneath a neighbour: 1. Atoms other than H, N, O, S and halogens that lie over 1.2 Å from the starting places that they best match: 3 Nb (up to 5.4 Å; 3 lifted by over 1.5 Å, and at most 4.6). New bonds among the surface's own atoms: 5 Nb–Nb.", "r²SCAN+rVV10": -1.79, "RPBE": -1.04, "rev-vdW-DF2": -1.58}], "agreement": {"margin": 0.03, "all methods": {"on_each_member's_sign": {"agree": 3, "disagree": 0}, "on_each_pair's_order": {"agree": 3, "disagree": 0}}, "RPBE against r²SCAN+rVV10": {"on_each_member's_sign": {"agree": 3, "disagree": 0}, "on_each_pair's_order": {"agree": 3, "disagree": 0}, "mean_difference": 0.767, "mean_absolute_difference_as_percent_of_the_mean_size": 24.5, "mean_absolute_difference_in_changes_between_members_as_percent_of_their_mean_size": 1.2}, "rev-vdW-DF2 against r²SCAN+rVV10": {"on_each_member's_sign": {"agree": 3, "disagree": 0}, "on_each_pair's_order": {"agree": 3, "disagree": 0}, "mean_difference": 0.297, "mean_absolute_difference_as_percent_of_the_mean_size": 9.5, "mean_absolute_difference_in_changes_between_members_as_percent_of_their_mean_size": 5.4}}}, {"quantity": "the change of the work function, in eV", "methods_and_checks": [{"for": ["F"], "about": "r²SCAN+rVV10, on the lowest structures that a search on learned potentials and DFT's relaxations found. A mean or a change counts from the starting surface. RPBE and rev-vdW-DF2 are single points on the r²SCAN+rVV10 structures and lattice, and of those only rev-vdW-DF2 has dispersion. The cell keeps the untreated lattice, so a modified layer can be strained. Energies have no zero-point, thermal or spin–orbit terms, and none is a barrier. Against measurements, r²SCAN+rVV10 overbound atoms on metals by a mean 12% of their bonds (28% for halogens), where RPBE erred by 5%, and its shifts of levels were off by 38%. Both missed our marks."}, {"for": ["Br", "I"], "about": "r²SCAN+rVV10, on the lowest structures that a search on learned potentials and DFT's relaxations found. A mean or a change counts from the starting surface. RPBE and rev-vdW-DF2 are single points on the r²SCAN+rVV10 structures and lattice, and of those only rev-vdW-DF2 has dispersion. The cell keeps the untreated lattice, so a modified layer can be strained. Energies have no zero-point, thermal or spin–orbit terms, and none is a barrier. Against measurements, r²SCAN+rVV10 overbound atoms on metals by a mean 12% of their bonds (28% for halogens), where RPBE erred by 5%, and its shifts of levels were off by 38%. Both missed our marks. A rebuilt layer's shift of levels depends on the structure that its search ended in, which all the methods share. In 76 such layers a second search moved it by a mean 22% (0.24 eV) in r²SCAN+rVV10, and by up to 2 eV, with a change of sign. It moved 78 plain overlayers' shifts by a mean 4%, and seven of those by 0.05 to 0.5 eV."}], "members": [{"member": "F", "r²SCAN+rVV10": 0.35, "RPBE": 0.36, "rev-vdW-DF2": 0.41}, {"member": "Br", "r²SCAN+rVV10": 0.32, "RPBE": 0.22, "rev-vdW-DF2": 0.05}, {"member": "I", "r²SCAN+rVV10": 0.23, "RPBE": 0.3, "rev-vdW-DF2": 0.23}], "agreement": {"margin": 0.03, "all methods": {"on_each_member's_sign": {"agree": 3, "disagree": 0}, "on_each_pair's_order": {"agree": 1, "disagree": 1, "too_close_to_tell": 1}}, "RPBE against r²SCAN+rVV10": {"on_each_member's_sign": {"agree": 3, "disagree": 0}, "on_each_pair's_order": {"agree": 1, "disagree": 1, "too_close_to_tell": 1}, "mean_difference": -0.00667, "mean_absolute_difference_as_percent_of_the_mean_size": 20.0, "mean_absolute_difference_in_changes_between_members_as_percent_of_their_mean_size": 141.7}, "rev-vdW-DF2 against r²SCAN+rVV10": {"on_each_member's_sign": {"agree": 3, "disagree": 0}, "on_each_pair's_order": {"agree": 1, "disagree": 1, "too_close_to_tell": 1}, "mean_difference": -0.07, "mean_absolute_difference_as_percent_of_the_mean_size": 36.7, "mean_absolute_difference_in_changes_between_members_as_percent_of_their_mean_size": 275.0}}}, {"quantity": "the energy to take off NbX₃(g), in eV", "methods_and_checks": ["r²SCAN+rVV10. Each value is one local removal from the lowest structure that a search found, with ligands from within 5 Å. What stays behind was only relaxed, so a value is an upper bound, and can jump by several eV between members with the atom that was within reach and how well its hole heals. All the methods share those structures, so their agreement doesn't make such a jump a trend in etching. None has been checked against a measurement. RPBE and rev-vdW-DF2 are single points on the r²SCAN+rVV10 structures and lattice, and of those only rev-vdW-DF2 has dispersion. The cell keeps the untreated lattice, so a modified layer can be strained. Energies have no zero-point, thermal or spin–orbit terms, and none is a barrier."], "members": [{"member": "F", "note": "Bonds cut: 6 Nb–Nb and 6 Nb–F. It had 3 of its 3 ligands already. With the rest in its lowest known form it would be 7.91 eV in r²SCAN+rVV10.", "r²SCAN+rVV10": 8.15, "RPBE": 5.65, "rev-vdW-DF2": 7.46}, {"member": "Br", "note": "Bonds cut: 1 Nb–Br. It had 3 of its 3 ligands already.", "r²SCAN+rVV10": 1.07, "RPBE": 0.05, "rev-vdW-DF2": 1.02}, {"member": "I", "note": "Bonds cut: 2 Nb–Nb and 3 Nb–I. It had 3 of its 3 ligands already.", "r²SCAN+rVV10": 2.58, "RPBE": 0.73, "rev-vdW-DF2": 2.69}], "agreement": {"margin": 0.03, "all methods": {"on_each_member's_sign": {"agree": 3, "disagree": 0}, "on_each_pair's_order": {"agree": 3, "disagree": 0}}, "RPBE against r²SCAN+rVV10": {"on_each_member's_sign": {"agree": 3, "disagree": 0}, "on_each_pair's_order": {"agree": 3, "disagree": 0}, "mean_difference": -1.79, "mean_absolute_difference_as_percent_of_the_mean_size": 45.5, "mean_absolute_difference_in_changes_between_members_as_percent_of_their_mean_size": 20.9}, "rev-vdW-DF2 against r²SCAN+rVV10": {"on_each_member's_sign": {"agree": 3, "disagree": 0}, "on_each_pair's_order": {"agree": 3, "disagree": 0}, "mean_difference": -0.21, "mean_absolute_difference_as_percent_of_the_mean_size": 7.2, "mean_absolute_difference_in_changes_between_members_as_percent_of_their_mean_size": 11.3}}}, {"quantity": "the energy to take off NbX₅(g), in eV", "methods_and_checks": ["r²SCAN+rVV10. Each value is one local removal from the lowest structure that a search found, with ligands from within 5 Å. What stays behind was only relaxed, so a value is an upper bound, and can jump by several eV between members with the atom that was within reach and how well its hole heals. All the methods share those structures, so their agreement doesn't make such a jump a trend in etching. None has been checked against a measurement. RPBE and rev-vdW-DF2 are single points on the r²SCAN+rVV10 structures and lattice, and of those only rev-vdW-DF2 has dispersion. The cell keeps the untreated lattice, so a modified layer can be strained. Energies have no zero-point, thermal or spin–orbit terms, and none is a barrier."], "members": [{"member": "F", "note": "Bonds cut: 6 Nb–Nb and 12 Nb–F. It had 3 of its 5 ligands, and took 2 from other atoms.", "r²SCAN+rVV10": 8.7, "RPBE": 5.32, "rev-vdW-DF2": 7.4}, {"member": "Br", "note": "Bonds cut: 9 Nb–Br. It had 4 of its 5 ligands, but by the net change it left 1 of those behind, and took 2 from other atoms.", "r²SCAN+rVV10": 1.18, "RPBE": -1.34, "rev-vdW-DF2": 0.6}, {"member": "I", "note": "Bonds cut: 2 Nb–Nb and 6 Nb–I. It had 5 of its 5 ligands, but by the net change it left 1 of those behind, and took 1 from other atoms.", "r²SCAN+rVV10": 2.19, "RPBE": -0.85, "rev-vdW-DF2": 1.99}], "agreement": {"margin": 0.03, "all methods": {"on_each_member's_sign": {"agree": 1, "disagree": 2}, "on_each_pair's_order": {"agree": 3, "disagree": 0}}, "RPBE against r²SCAN+rVV10": {"on_each_member's_sign": {"agree": 1, "disagree": 2}, "on_each_pair's_order": {"agree": 3, "disagree": 0}, "mean_difference": -2.98, "mean_absolute_difference_as_percent_of_the_mean_size": 74.1, "mean_absolute_difference_in_changes_between_members_as_percent_of_their_mean_size": 11.4}, "rev-vdW-DF2 against r²SCAN+rVV10": {"on_each_member's_sign": {"agree": 3, "disagree": 0}, "on_each_pair's_order": {"agree": 3, "disagree": 0}, "mean_difference": -0.693, "mean_absolute_difference_as_percent_of_the_mean_size": 17.2, "mean_absolute_difference_in_changes_between_members_as_percent_of_their_mean_size": 14.6}}}]}